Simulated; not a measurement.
{"formula": "BaCu9Ge4", "space_group": "I4/mcm", "property": "surface energy and work function", "of": {"face": "(0 0 1)", "termination": "half a plane of Ba, with 2 Cu at 0.86 Å beneath it as cut"}, "method": {"name": "r²SCAN on a slab", "program": "dft", "known_error": "In our r²SCAN tests, work functions were 0.2 eV too low on average and up to 0.7 (37 faces of 16 crystals), and five elements' mean surface energies within 21% of measurement; compounds' are untested."}, "notes": ["The surface stress is rough: in our test on one face of a metal, it went from 0.8 to 1.9 N/m with the mesh and the thickness.", "The cut leaves half of one plane on each side, and a face that ends in a whole plane can have very different values.", "The cut breaks 23.3 Ba–Cu (3.43 to 3.48 Å), 11.6 Ba–Ge (3.42 Å), 11.6 Cu–Cu (2.59 Å) and 11.6 Cu–Ge (2.53 Å) bonds per nm², for the two new faces together.", "The slab is bare and stoichiometric. A learned potential (PET-OMat) chose its cut and starting positions, from which r²SCAN relaxed it. A reconstruction may have been missed, and no other thickness was tried."], "values": {"surface_energy_J_per_m2": 1.02, "work_function_eV": 2.91, "tensile_surface_stress_averaged_over_directions_N_per_m": 1.8, "outer_atoms_move_out_from_slab_middle_A": {"Ba": -0.03}}, "structure": {"cell": {"a": 8.29, "c": 11.956}, "sites": [["Ba", "4a", 0, 0, 0.25], ["Cu", "4d", 0, 0.5, 0], ["Cu", "16k", 0.0616, 0.2049, 0], ["Cu", "16l", 0.1162, 0.6162, 0.3223], ["Ge", "16l", 0.1785, 0.6785, 0.1198]], "relaxed_in": "r²SCAN", "starting_structure": "a measured one from the Crystallography Open Database", "slab": {"atoms": 56, "thickness_A": 12.0, "surface_cell": {"a": 8.29, "b": 8.29, "gamma": 90.0}}}, "ground_state": {"method": "r²SCAN", "program": "dft", "energy_above_hull_meV_per_atom": 0, "magnetic_order": "none"}, "notes_on_the_results": {"notes": ["Another cut of this face gives 1.08 J/m², as the mean of its two sides."]}, "run_times": {"this_property": ["The learned potential PET-OMat, first guess at the structure, which DFT may not use (28 atoms): 8 s on 4 vCPUs (AMD EPYC).", "The learned potential PET-OMat, screening and relaxations of candidate slabs, 3 runs (at most 112 atoms): from 1.8 min (1 face) to 6.6 min (12 faces) on 16 vCPUs (AMD EPYC), summing to 11 min.", "r²SCAN relaxation in a fixed cell, 6 runs (cell with vacuum): from 51 s (56 atoms, 25 k-points, 4 steps) to 7.8 min (112 atoms, 15 k-points, 5 steps) on 16 vCPUs, summing to 15 min.", "r²SCAN single point, 10 runs: from 57 s (56 atoms, 49 k-points, cell with vacuum) to 9.3 min (112 atoms, 28 k-points, cell with vacuum) on 16 vCPUs, summing to 27 min.", "Together these used 14 vCPU-hours.", "These runs were for 6 cuts of its faces together."]}}